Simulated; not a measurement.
{"step": "Ir(CH2CHCH2)(CO)3* → Ir(CO)3* + CH2CHCH2*", "face": "Ir(211)", "about": "Part of a network of reactions for the thermal atomic layer deposition of Ir on itself. The slab was cut from the crystal at rev-vdW-DF2's lattice (a = 3.859 Å), and is 8.5 Å thick, with its lowest 50% of atoms held. It has (111) terraces three atoms wide, between (100) steps. In rev-vdW-DF2's tests of this slab with Cl, CO and an adatom, a finer k-mesh than the energies' moved an energy of adsorption by up to 0.008 eV (0.4%), a wider cell (where the site was the same) by 0.009 eV (0.5%), and more held layers by 0.02 eV (1.2%), where the percentages are of those energies' mean size.", "method": "Plane-wave PAW DFT in our DFT code. rev-vdW-DF2 made the structures and vibrations, from starts that learned potentials proposed, and r²SCAN+rVV10, optB88-vdW and RPBE are single points on those structures. optB88-vdW is close kin to rev-vdW-DF2, so their agreement shows little, and RPBE has no dispersion, so it binds large fragments too weakly. A star marks what is adsorbed. Each fragment is alone in its cell on a clean face, where a film that grows is crowded and rough. Energies are electronic, with no zero-point energy unless they say so. The slab is Ir120, with its lowest 60 atoms held, in a cell of 1.82 nm² by 25 Å, with a dipole correction. Its k-mesh is 2×2 shifted for structures and 2×2 shifted for energies, which are extrapolated from a Gaussian smearing of 0.2 eV. Each energy had a search for lower electronic states. rev-vdW-DF2's also tested for a magnet, and the other methods have spin only where it found one. Wavenumbers are with the slab held still, so by the reduced mass the stretch of a bond to one of its atoms is too low, by up to about half where that atom is much the lighter. Reactants and products are each at their lowest found, and apart, from runs that aren't among those timed here. For a metal complex that any cycle doses, a whole silane, H2, O2, O3 and N2O, that is only among the forms in which it lands from the gas. Free molecules and solids were relaxed in rev-vdW-DF2 too, in cells and meshes of their own, and each method has one cutoff for them and the slab. Atoms count as bonded within 1.22 times the sum of their covalent radii plus 0.1 Å, and hollows of different stacking aren't told apart.", "search": "The learned potential PET-MAD began 32 scans, and refined the lowest, which it also tried at 24 other places. Another learned potential climbed from 32 copies of the lowest tops. A second search began from a low pose of Ir(CH2CHCH2)(CO)3* that DFT had relaxed. DFT tried 5 of the lowest paths, and a lower one may exist. Moves between sites and conformers are taken to be faster than the step. One calculator jumped between all these structures, which is the likely cause of any warning on its trajectory's energy.", "known_errors": ["Against 15 barriers of small molecules on Ru, Rh, Ir and NiAl, derived from measurements (three are those of functionals that match molecular beams, one of them RPBE), the mean absolute error was 0.41 eV (46% of the mean size) in rev-vdW-DF2, 0.50 (55%) in r²SCAN+rVV10, 0.35 (39%) in optB88-vdW and 0.16 (18%) in RPBE. On average rev-vdW-DF2 put the 7 from the gas 0.56 eV (77%) too low, the 5 splittings on the surface 0.29 eV (31%) too low and the 3 recombinations 0.28 eV (22%) too high. In rev-vdW-DF2, 29 differences between them of over 0.2 eV (0.87 on average) were 58% off, and 86% had the right sign. So rev-vdW-DF2 missed our pass mark (0.2 eV and 25%, with differences under 50% off and 85% right in sign). RPBE met it. Trends between faces are barely tested. No measured case had a halogen, a precursor or a large ligand, or was on Mo or a silicide.", "In all 26 whole reactions that were checked against tabulated enthalpies (of metal halides, carbonyls and RuO₄), all four methods put the way from the gaseous precursor to the film too far uphill, by a mean 1.6 to 1.9 eV a molecule (47% to 57% of the mean size). Their spread doesn't show this error, and how it's shared among the steps is unknown.", "A random 162 steps were searched again on PET-MAD alone, about three times as hard and from another seed. In rev-vdW-DF2 its top was over 0.1 eV lower (about 14% of a typical barrier) in 24, and that much higher in 11. Only 10 of the lower ones were converged saddles that lead to the products, and those were at most 0.5 eV lower.", "As a test of the program alone, VASP made r²SCAN+rVV10 single points on the same structures for 1099 steps of smaller fragments without spin. Its barriers differed from our DFT code's by a mean 0.004 eV (0.6% of their mean size), and by at most 0.03."], "outcome": "The top is a saddle that was converged on DFT's forces, with a negative curvature along its mode. DFT relaxations from its two sides gave the structures before and after it. Those could stop at 0.05 eV/Å, so either may be a shelf and no true minimum.", "top_above_the_reactants_eV": {"rev-vdW-DF2": 0.48, "r²SCAN+rVV10": 0.48, "optB88-vdW": 0.48, "RPBE": 0.44, "range": "0.04 eV, 9% of their mean size (0.00 eV without RPBE)"}, "top_above_the_free_molecule_eV": {"rev-vdW-DF2": -4.08, "r²SCAN+rVV10": -4.8, "optB88-vdW": -3.93, "RPBE": -1.77, "range": "3.03 eV, 83% of their mean size (0.87 eV without RPBE)", "signs": "agree"}, "reaction_energy_eV": {"rev-vdW-DF2": -1.9, "r²SCAN+rVV10": -2.0, "optB88-vdW": -1.86, "RPBE": -2.3, "range": "0.44 eV, 22% of their mean size (0.14 eV without RPBE)", "signs": "agree"}, "rates": {"about": "By transition-state theory, at kT/h over the highest in free energy of the top and the two sides, with no tunnelling, diffusion or count of equivalent paths. Where two fragments meet, a constant is per site, and is to be multiplied by both coverages. The adsorbate's atoms vibrate harmonically on a rigid slab, with imaginary modes and those under 50 cm⁻¹ raised to that, which understates the entropy of what is loosely bound.", "°C": [200, 300, 400], "forward": {"rev-vdW-DF2_zero_point_change_to_the_top_eV": -0.04, "rev-vdW-DF2_prefactor_over_the_top_at_300_°C_per_s": "1.0e+13", "log10_rate_constant_per_s": {"rev-vdW-DF2": [8.2, 9.1, 9.7], "r²SCAN+rVV10": [8.3, 9.2, 9.8], "optB88-vdW": [8.2, 9.1, 9.7], "RPBE": [8.7, 9.5, 10.1], "range": [0.5, 0.4, 0.4], "range_without_RPBE": [0.1, 0.1, 0.1]}}, "backward": {"rev-vdW-DF2_zero_point_change_to_the_top_eV": -0.08, "rev-vdW-DF2_prefactor_over_the_top_at_300_°C_per_s": "5.3e+11", "log10_rate_constant_per_s": {"rev-vdW-DF2": [-12.9, -8.6, -5.5], "r²SCAN+rVV10": [-13.8, -9.4, -6.2], "optB88-vdW": [-12.4, -8.2, -5.2], "RPBE": [-16.6, -11.7, -8.2], "range": [4.2, 3.5, 3.0], "range_without_RPBE": [1.4, 1.2, 1.0]}}, "from_the_gas": {"about": "Of an ideal gas that is trapped at every collision, and then either leaves or takes this step, on 15 sites a nm².", "collisions_per_site_and_s_at_10_Pa": [4500.0, 4100.0, 3800.0], "log10_chance_per_collision": {"rev-vdW-DF2": [0.0, 0.0, 0.0], "r²SCAN+rVV10": [0.0, 0.0, 0.0], "optB88-vdW": [0.0, 0.0, 0.0], "RPBE": [0.0, 0.0, 0.0], "range": [0.0, 0.0, 0.0], "range_without_RPBE": [0.0, 0.0, 0.0]}}}, "in_rev-vdW-DF2": {"apart": {"Ir(CH2CHCH2)(CO)3*": "Ir to 4 Ir; C to 2 Ir; C to 1 Ir (×4)", "Ir(CO)3*": "Ir to 5 Ir; C to 1 Ir (×2)", "CH2CHCH2*": "C to 1 Ir (×2); C to 2 Ir"}, "along_the_path": {"before": {"eV_against_the_top_on_the_structures_mesh": -0.5, "parting_Ir1–C7_Å": 2.17, "bonded": "Ir to 4 Ir; C to 2 Ir; C to 1 Ir (×4)"}, "top": {"eV_against_the_top_on_the_structures_mesh": 0.0, "parting_Ir1–C7_Å": 2.76, "bonded": "Ir to 4 Ir; C to 2 Ir; H to 1 Ir; C to 1 Ir (×4)"}, "after": {"eV_against_the_top_on_the_structures_mesh": -1.33, "parting_Ir1–C7_Å": 4.59, "bonded": "Ir to 5 Ir; C to 1 Ir (×6)"}}, "at_the_top": {"bonds_to_the_slab_Å": {"Ir1–Ir(s)": [2.55, 2.75, 2.81, 2.89], "C2–Ir(s)": [2.19, 2.29], "H3–Ir(s)": [1.95], "C5–Ir(s)": [2.19], "C10–Ir(s)": [2.0], "C12–Ir(s)": [1.98], "C14–Ir(s)": [1.97]}, "own_bonds_Å": {"C2–H3": 1.16, "C2–C5": 1.45, "C5–C7": 1.41, "Ir1–C10": 2.13, "C10–O11": 1.19, "Ir1–C12": 2.08, "C12–O13": 1.18, "Ir1–C14": 2.07, "C14–O15": 1.19}, "bader_charge_e": -0.56, "bader_charges_e": {"Ir1": 0.32, "C2": -0.2, "C5": -0.06, "C7": -0.11, "C10": 0.7, "O11": -1.06, "C12": 0.83, "O13": -1.06, "C14": 0.78, "O15": -1.08}, "work_function_eV": {"clean": 5.53, "with_it": 5.4}, "d_band_centre_of_the_bonded_atoms_when_clean_eV": -2.09, "largest_move_of_a_slab_atom_Å": 0.28, "wavenumbers_cm-1": "137i 47 61 77 83 105 127 139 158 188 192 219 226 302 342 343 369 402 405 419 431 449 456 460 491 642 709 870 900 930 965 1061 1161 1207 1293 1379 1456 1731 1767 1803 2370 2975 3054 3065 3117", "structure_Å": "Ir1 0.00 0.00 1.01; C2 -1.76 -4.37 1.84; H3 -1.28 -5.41 1.95; H4 -2.72 -4.35 2.36; C5 -0.79 -3.30 2.04; H6 0.27 -3.54 1.94; C7 -1.18 -2.02 2.47; H8 -0.43 -1.36 2.92; H9 -2.21 -1.82 2.78; C10 -1.88 0.74 1.67; O11 -2.15 1.16 2.76; C12 0.90 1.84 1.41; O13 0.89 2.40 2.44; C14 1.75 -1.02 1.41; O15 2.10 -1.46 2.46; Ir(s) -0.26 0.14 -1.52; Ir(s) 1.59 1.93 -0.45; Ir(s) 2.23 -0.82 -0.49; Ir(s) -2.58 -0.28 0.11; Ir(s) -1.84 -3.00 0.13; Ir(s) -1.42 -5.74 0.04"}}, "notes": ["Whatever has over nine atoms other than H is in a wider cell than the rest. Each energy is taken against its own cell's clean slab."], "doubts": ["Some of these results are doubtful; see the notes after them."], "notes_on_the_results": {"doubts": ["On PET-MAD the molecule broke as it landed in 45 of 112 tries, so it probably also has a faster way to split than this one."]}, "run_times": ["a search for a fragment's poses with the learned potential PET-MAD (135 atoms): 3,996 s on 16 vCPUs (Intel Xeon).", "a search for a step's saddles with the learned potential PET-MAD, 2 runs (135 atoms): 1,431 to 5,779 s each on 16 vCPUs (AMD EPYC, Intel Xeon).", "rev-vdW-DF2 search for a saddle and its ends in our DFT code, with the learned potential PET-MAD choosing the steps, 3 runs (135 atoms): 1,562 to 14,930 s each on 16 vCPUs (AMD EPYC, Intel Xeon).", "rev-vdW-DF2 relaxation of a slab in our DFT code (120 atoms): 117 s on 16 vCPUs (AMD EPYC).", "rev-vdW-DF2 single point on a slab in our DFT code, with a search for lower electronic states, 3 runs (120 to 135 atoms): 74 to 1,301 s each on 16 vCPUs (AMD EPYC, AMD EPYC 9755).", "r²SCAN+rVV10 single point on a slab in our DFT code, with a search for lower electronic states, 2 runs (120 to 135 atoms): 294 to 603 s each on 16 vCPUs (AMD EPYC, AMD EPYC 9755).", "optB88-vdW single point on a slab in our DFT code, with a search for lower electronic states, 2 runs (120 to 135 atoms): 106 to 151 s each on 16 vCPUs (AMD EPYC, Intel Xeon 6975P-C).", "RPBE single point on a slab in our DFT code, with a search for lower electronic states, 2 runs (120 to 135 atoms): 81 to 191 s each on 16 vCPUs (AMD EPYC, AMD EPYC 9755).", "searches for saddles and their ends with a learned potential, and not DFT (135 atoms): 35 s on one shared H100.", "rev-vdW-DF2 force constants of an adsorbate by finite differences in our DFT code, 3 runs (135 atoms): 3,239 to 3,447 s each on 16 vCPUs (AMD EPYC 9755)."]}